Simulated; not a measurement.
{"formula": "Sr2YBiO6", "space_group": "P2_1/c", "property": "elastic stiffness", "method": {"name": "r²SCAN, from the stresses under strains of about 1% with the atoms relaxed, at 0 K", "program": "dft", "known_error": "In our tests of r²SCAN on semiconductors and insulators without moments, the bulk modulus was typically 6% from the measured one (167 crystals), and the shear modulus 4%, mostly too high (57)."}, "notes": ["The constants are the independent ones, in Voigt's notation, with x along a and y in the plane of a and b.", "The first three moduli are a polycrystal's, as Hill's means of Reuss's and Voigt's bounds, and they give the sound speeds and the Debye temperature. The hydrostatic bulk modulus is a single crystal's, in the limit of zero pressure. The minimum conductivity is Cahill's estimate of what vibrations alone would carry in the same solid fully disordered, at high temperature, and isn't the crystal's.", "An elastically stable crystal can still have unstable vibrations.", "The values leave out spin–orbit coupling.", "The remaining notes are on the crystal's structure and ground state.", "The gap in r²SCAN is typically 20 to 30% too narrow, by our tests."], "caution": "The crystal's structure or ground state is in some doubt; see the notes after the results.", "values": {"bulk_modulus_GPa": 130, "shear_modulus_GPa": 68.5, "young_modulus_GPa": 175, "poisson_ratio": 0.28, "elastically_stable": true, "elastic_constants_GPa": {"C11": 210, "C12": 101, "C13": 79.6, "C22": 219, "C23": 73.8, "C33": 231, "C44": 72.0, "C55": 62.2, "C66": 76.3, "C15": -0.5, "C25": 4.4, "C35": -5.7, "C46": 3.6}, "density_g_per_cm3": 6.37, "hydrostatic_bulk_modulus_GPa": 130, "bulk_modulus_bounds_GPa": [130, 130], "shear_modulus_bounds_GPa": [67.9, 69.2], "universal_anisotropy_index": 0.1, "bulk_over_shear_modulus": 1.9, "young_moduli_along_x_y_z_GPa": [154, 164, 193], "linear_compressibilities_along_x_y_z_per_TPa": [2.56, 2.49, 2.65], "longitudinal_sound_speed_km_per_s": 5.9, "transverse_sound_speed_km_per_s": 3.28, "mean_sound_speed_km_per_s": 3.65, "debye_temperature_K": 443, "minimum_lattice_thermal_conductivity_W_per_m_K": 1.1}, "structure": {"cell": {"a": 5.891, "b": 6.006, "c": 10.24, "beta": 124.98}, "sites": [["Sr", "4e", 0.2609, 0.0429, 0.75], ["Y", "2a", 0, 0, 0], ["Bi", "2d", 0.5, 0, 0.5], ["O", "4e", 0.1676, 0.0312, 0.2585], ["O", "4e", 0.2616, 0.7001, 0.047], ["O", "4e", 0.353, 0.2151, 0.0497]], "relaxed_in": "r²SCAN", "starting_structure": "a calculated one from the Alexandria database"}, "ground_state": {"method": "r²SCAN", "program": "dft", "energy_above_hull_meV_per_atom": 0, "magnetic_order": "none"}, "notes_on_the_results": {"notes": ["The remaining notes are on the crystal's structure and ground state.", "Learned potentials relaxed some other structures of this formula and put them higher, and DFT didn't calculate them, so one may still be lower."]}, "run_times": {"this_property": ["r²SCAN relaxation in a fixed cell for the elastic constants, 9 runs (20 atoms, 72 k-points): from 12 s (2 steps) to 25 s (5 steps) on 16 vCPUs (AMD EPYC), summing to 2.7 min."]}}